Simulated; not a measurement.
{"material": "amorphous Sc₀.₆Mg₀.₄O₁.₃ on InGaSb₂", "family": "amorphous insulators on silicon, germanium and other cubic channels", "design": {"channel": "InGaSb2", "host": "Sc", "guest": "Mg", "share": 0.4, "nitrogen": 0}, "what": "one cell of amorphous Sc₀.₆Mg₀.₄O₁.₃", "formula": "Mg20Sc30O65", "method": "Quenched from the melt with the learned potential PET-MAD, which also gave the vibrations, and relaxed with its cell in r²SCAN (our DFT code). The gap with vibrations is from one snapshot, so its difference from the gap at rest is noisy. A gap is at Γ. It passes over one filled level for every 20 anions, and up to as many empty ones that are spread over fewer than ten atoms. The optical permittivity is from r²SCAN in VASP.", "check_against_measurements": {"summary": "This method failed its check, against internal photoemission from one group on 12 channels and photoemission from seven groups on silicon. Between channels, a change in the insulator's conduction edge over the channel's valence edge was 0.68 eV off (root mean square), where 0.5 was allowed and predicting no change gives 0.70. A change of insulator was 0.69 eV off for electrons, against 0.64, and 0.87 for holes, against 0.92. Without silica, both were about twice as far off as predicting no change. Against internal photoemission, the conduction edges of insulators other than silica lay 0.5 eV too low on silicon, on average, and 0.5 eV too high on germanium. Barriers for holes were 0.7 eV too high on average, and Al₂O₃'s and HfO₂'s on silicon 0.9 to 2.3 eV too high. Nine of the alloy channels weren't compared, SiGe among them. The channel's gap, which the barrier for electrons subtracts, is unchecked, as are the density, the permittivity and the bonds.", "properties": {}}, "caveats": ["By our own rule, a cell is partly crystallised if its cations' strongest Bragg peak is over half a perfect crystal's. Glassy ones have 0.15 to 0.4 of it, and some lie between.", "The hybrid's gaps of these glasses can miss those of real films by about 2 eV either way. Silica's is 9.9 eV against a measured 8.9 (Afanas'ev and Stesmans, 2000)."], "quench_ps": 14.4, "partly_crystallised": false, "density_g_cm3": 3.389, "optical_permittivity_zz": 3.674, "gap_ev": {"r2scan": 4.278, "hse06": 5.341, "dielectric_dependent_pbe0": 6.29, "dielectric_dependent_pbe0_with_vibrations": 6.013}, "cations": {"Mg": {"anions_around": 4.8, "median_bond_angstrom": 2.04}, "Sc": {"anions_around": 5.767, "median_bond_angstrom": 2.093}}, "largest_force_left_ev_angstrom": 0.049, "structure_from_learned_potential": {"lattice_angstrom": [[11.225, 0.0, 0.0], [0.0, 11.225, 0.0], [0.0, 0.0, 11.225]], "sites_fractional": [["Sc", 0.4547, 0.491, 0.741], ["Mg", 0.7705, 0.753, 0.0087], ["Mg", 0.9749, 0.6322, 0.6051], ["Mg", 0.4615, 0.0345, 0.4456], ["Sc", 0.6074, 0.8628, 0.1792], ["O", 0.8884, 0.0982, 0.2029], ["O", 0.9428, 0.7443, 0.2566], ["O", 0.19, 0.1254, 0.9786], ["Sc", 0.9389, 0.636, 0.8517], ["Sc", 0.5086, 0.5688, 0.0029], ["O", 0.5662, 0.422, 0.1004], ["O", 0.4772, 0.9023, 0.5656], ["Mg", 0.4945, 0.7929, 0.9086], ["O", 0.8135, 0.0195, 0.7013], ["O", 0.2751, 0.8032, 0.6909], ["O", 0.8883, 0.4504, 0.8823], ["O", 0.8934, 0.0838, 0.9551], ["O", 0.9945, 0.8101, 0.5598], ["O", 0.0857, 0.5265, 0.1623], ["Mg", 0.6331, 0.9905, 0.6714], ["O", 0.9719, 0.3034, 0.0896], ["Sc", 0.2045, 0.9249, 0.9826], ["Mg", 0.7111, 0.2126, 0.4668], ["Mg", 0.5467, 0.53, 0.4899], ["Sc", 0.1997, 0.9288, 0.2719], ["Sc", 0.8744, 0.9458, 0.5504], ["Sc", 0.2397, 0.6579, 0.8026], ["O", 0.7255, 0.8356, 0.5598], ["O", 0.972, 0.2348, 0.7824], ["Mg", 0.0636, 0.725, 0.1233], ["O", 0.6098, 0.4864, 0.8725], ["Sc", 0.9238, 0.9184, 0.2204], ["Sc", 0.4004, 0.3966, 0.1605], ["O", 0.5881, 0.1282, 0.5553], ["O", 0.4158, 0.2326, 0.257], ["O", 0.8114, 0.4783, 0.1959], ["O", 0.5823, 0.8431, 0.7736], ["Sc", 0.5864, 0.8084, 0.4403], ["O", 0.449, 0.6823, 0.4351], ["Sc", 0.5919, 0.3155, 0.9328], ["O", 0.4516, 0.3141, 0.8027], ["Sc", 0.0575, 0.3939, 0.775], ["O", 0.9459, 0.5943, 0.4373], ["Mg", 0.8632, 0.2646, 0.9265], ["Sc", 0.7385, 0.4468, 0.7324], ["O", 0.3641, 0.5802, 0.1564], ["O", 0.3736, 0.9154, 0.9123], ["O", 0.284, 0.9375, 0.4273], ["O", 0.8376, 0.0894, 0.4562], ["Sc", 0.9366, 0.4815, 0.0643], ["Sc", 0.9994, 0.1294, 0.3942], ["O", 0.2344, 0.3365, 0.1128], ["O", 0.2891, 0.5308, 0.6913], ["O", 0.7771, 0.8891, 0.1142], ["O", 0.0398, 0.4583, 0.61], ["O", 0.5492, 0.9407, 0.3281], ["Mg", 0.0291, 0.1271, 0.0765], ["Sc", 0.3031, 0.2928, 0.9174], ["O", 0.0677, 0.686, 0.7461], ["O", 0.1896, 0.7276, 0.9883], ["O", 0.8248, 0.7874, 0.8457], ["O", 0.0312, 0.9434, 0.3625], ["O", 0.4177, 0.6458, 0.8645], ["O", 0.6001, 0.5758, 0.6558], ["O", 0.3587, 0.1711, 0.4968], ["Sc", 0.2867, 0.1549, 0.1449], ["Sc", 0.3152, 0.6138, 0.3281], ["O", 0.5933, 0.7319, 0.039], ["Mg", 0.9, 0.9521, 0.8414], ["Sc", 0.1085, 0.3565, 0.2439], ["Mg", 0.8273, 0.1959, 0.692], ["O", 0.2862, 0.0689, 0.6971], ["O", 0.6815, 0.7452, 0.2979], ["O", 0.0637, 0.92, 0.1108], ["Sc", 0.3829, 0.3254, 0.4179], ["O", 0.9171, 0.6592, 0.0285], ["O", 0.9647, 0.3092, 0.3539], ["Mg", 0.1068, 0.845, 0.6889], ["Sc", 0.6464, 0.4301, 0.2674], ["Mg", 0.1966, 0.501, 0.5462], ["Sc", 0.7652, 0.0662, 0.0685], ["O", 0.2348, 0.4278, 0.3767], ["O", 0.3028, 0.9789, 0.1375], ["O", 0.4623, 0.3856, 0.5694], ["Sc", 0.1188, 0.125, 0.7598], ["O", 0.703, 0.5183, 0.4093], ["O", 0.1992, 0.2875, 0.7765], ["O", 0.5152, 0.0749, 0.7809], ["O", 0.0782, 0.9533, 0.8219], ["O", 0.7155, 0.2379, 0.057], ["O", 0.118, 0.5108, 0.9012], ["O", 0.065, 0.0975, 0.5671], ["Mg", 0.23, 0.0645, 0.5312], ["Mg", 0.3309, 0.7882, 0.5228], ["Mg", 0.4747, 0.0537, 0.9523], ["Sc", 0.2213, 0.5492, 0.0414], ["O", 0.4395, 0.2117, 0.0234], ["O", 0.5859, 0.0243, 0.0857], ["O", 0.3659, 0.4508, 0.9718], ["O", 0.6799, 0.2597, 0.2994], ["O", 0.1908, 0.7497, 0.2626], ["O", 0.8348, 0.5982, 0.7027], ["O", 0.1404, 0.1559, 0.2553], ["Mg", 0.8424, 0.2745, 0.2143], ["Mg", 0.5658, 0.184, 0.1728], ["O", 0.2048, 0.6604, 0.4742], ["O", 0.7903, 0.3326, 0.5846], ["Mg", 0.9125, 0.4191, 0.4872], ["Sc", 0.6998, 0.7293, 0.706], ["Sc", 0.4535, 0.2015, 0.6583], ["Sc", 0.0582, 0.7408, 0.3988], ["Sc", 0.8166, 0.624, 0.3158], ["Sc", 0.3983, 0.9343, 0.7302], ["O", 0.4742, 0.4578, 0.3284], ["O", 0.7221, 0.2789, 0.8134]]}, "structure_after_r2scan": {"lattice_angstrom": [[11.13, -0.081, -0.098], [-0.081, 11.243, -0.202], [-0.098, -0.202, 11.261]], "sites_fractional": [["Sc", 0.4539, 0.4865, 0.7387], ["Mg", 0.7708, 0.7544, 0.0071], ["Mg", 0.9727, 0.636, 0.6044], ["Mg", 0.4581, 0.0292, 0.4482], ["Sc", 0.6057, 0.8622, 0.1795], ["O", 0.8895, 0.1002, 0.2054], ["O", 0.9435, 0.7471, 0.2586], ["O", 0.1892, 0.1245, 0.9793], ["Sc", 0.9436, 0.6357, 0.8525], ["Sc", 0.5099, 0.5668, 0.005], ["O", 0.5671, 0.4231, 0.1033], ["O", 0.4808, 0.9034, 0.5688], ["Mg", 0.4926, 0.7894, 0.9051], ["O", 0.8157, 0.02, 0.7003], ["O", 0.2793, 0.7999, 0.6921], ["O", 0.8887, 0.4504, 0.8803], ["O", 0.8932, 0.0813, 0.9574], ["O", 0.9983, 0.815, 0.5594], ["O", 0.0868, 0.5281, 0.1563], ["Mg", 0.6331, 0.9872, 0.6696], ["O", 0.9703, 0.305, 0.089], ["Sc", 0.2036, 0.9225, 0.9822], ["Mg", 0.7079, 0.21, 0.4644], ["Mg", 0.5516, 0.5289, 0.4946], ["Sc", 0.2029, 0.9267, 0.2711], ["Sc", 0.8801, 0.9515, 0.5493], ["Sc", 0.2401, 0.6543, 0.7981], ["O", 0.7288, 0.8335, 0.5601], ["O", 0.9689, 0.233, 0.7826], ["Mg", 0.0641, 0.7242, 0.1255], ["O", 0.6095, 0.4837, 0.8752], ["Sc", 0.9258, 0.9194, 0.2212], ["Sc", 0.4001, 0.3991, 0.1622], ["O", 0.5895, 0.1263, 0.5569], ["O", 0.4162, 0.2359, 0.2554], ["O", 0.8111, 0.4797, 0.1971], ["O", 0.5836, 0.8423, 0.7753], ["Sc", 0.5888, 0.8072, 0.439], ["O", 0.4525, 0.6808, 0.4391], ["Sc", 0.5915, 0.3135, 0.9321], ["O", 0.4487, 0.3133, 0.803], ["Sc", 0.0556, 0.3925, 0.7692], ["O", 0.9503, 0.5985, 0.4351], ["Mg", 0.8635, 0.2594, 0.9262], ["Sc", 0.7387, 0.4457, 0.7364], ["O", 0.3661, 0.5816, 0.1597], ["O", 0.3738, 0.9149, 0.9115], ["O", 0.284, 0.9337, 0.4307], ["O", 0.8353, 0.0882, 0.452], ["Sc", 0.9318, 0.4829, 0.0633], ["Sc", 0.9955, 0.1359, 0.3908], ["O", 0.2341, 0.3354, 0.1121], ["O", 0.2879, 0.5264, 0.6842], ["O", 0.7761, 0.8898, 0.1173], ["O", 0.0344, 0.4592, 0.6071], ["O", 0.5462, 0.9362, 0.33], ["Mg", 0.029, 0.1273, 0.0788], ["Sc", 0.3025, 0.2882, 0.9189], ["O", 0.0681, 0.6901, 0.745], ["O", 0.1894, 0.73, 0.9891], ["O", 0.827, 0.7877, 0.8474], ["O", 0.0364, 0.9505, 0.3623], ["O", 0.4142, 0.6388, 0.8672], ["O", 0.6002, 0.5754, 0.6616], ["O", 0.3557, 0.1701, 0.4948], ["Sc", 0.2846, 0.1559, 0.1441], ["Sc", 0.3164, 0.612, 0.3309], ["O", 0.5924, 0.7327, 0.0364], ["Mg", 0.9003, 0.9513, 0.8394], ["Sc", 0.106, 0.3584, 0.2398], ["Mg", 0.8217, 0.1961, 0.6893], ["O", 0.2852, 0.0682, 0.6954], ["O", 0.6801, 0.7433, 0.2949], ["O", 0.0647, 0.9181, 0.1128], ["Sc", 0.3821, 0.3236, 0.4178], ["O", 0.9154, 0.659, 0.0291], ["O", 0.9622, 0.3133, 0.3525], ["Mg", 0.1116, 0.8448, 0.6907], ["Sc", 0.6472, 0.4313, 0.2712], ["Mg", 0.1891, 0.5025, 0.54], ["Sc", 0.7652, 0.0643, 0.0702], ["O", 0.2352, 0.4283, 0.3744], ["O", 0.3031, 0.9801, 0.1389], ["O", 0.4687, 0.3816, 0.5706], ["Sc", 0.1151, 0.124, 0.759], ["O", 0.7111, 0.5195, 0.4153], ["O", 0.1962, 0.2863, 0.7778], ["O", 0.518, 0.0769, 0.7828], ["O", 0.0787, 0.9539, 0.822], ["O", 0.7153, 0.2355, 0.0565], ["O", 0.1199, 0.5167, 0.8923], ["O", 0.0594, 0.0983, 0.5684], ["Mg", 0.2252, 0.0636, 0.5309], ["Mg", 0.3349, 0.7878, 0.5254], ["Mg", 0.4787, 0.0522, 0.9529], ["Sc", 0.2228, 0.5533, 0.0382], ["O", 0.4413, 0.2108, 0.0224], ["O", 0.5851, 0.0227, 0.0897], ["O", 0.3648, 0.448, 0.9757], ["O", 0.6799, 0.2619, 0.2996], ["O", 0.1932, 0.7487, 0.2632], ["O", 0.8358, 0.597, 0.7035], ["O", 0.1367, 0.1627, 0.2507], ["Mg", 0.8406, 0.2773, 0.2117], ["Mg", 0.5652, 0.1867, 0.1699], ["O", 0.2065, 0.6613, 0.4743], ["O", 0.7869, 0.3325, 0.5858], ["Mg", 0.8994, 0.4252, 0.484], ["Sc", 0.7027, 0.7305, 0.7058], ["Sc", 0.4546, 0.1996, 0.6581], ["Sc", 0.0624, 0.7444, 0.4007], ["Sc", 0.8182, 0.6277, 0.3154], ["Sc", 0.3992, 0.9362, 0.7312], ["O", 0.4752, 0.4582, 0.3333], ["O", 0.7204, 0.2778, 0.8131]]}, "run_times": ["r²SCAN and HSE06 on the channel's crystal in our DFT code (8 atoms): 296 s on 16 vCPUs (Intel Xeon).", "melt, quench and vibrations of the glass with PET-MAD, 6 runs (115 atoms): 2,374 to 2,617 s each on 4 vCPUs (AMD EPYC).", "r²SCAN relaxation of the glass in our DFT code, 6 runs (115 atoms): 91 to 563 s each on 16 vCPUs (AMD EPYC, Intel Xeon).", "levels of the glass in our DFT code, once with HSE06 and twice with dielectric-dependent PBE0, 6 runs (115 atoms): 310 to 725 s each on 16 vCPUs (AMD EPYC, Intel Xeon).", "melt and quench of the insulator on the channel with PET-MAD, 10 runs (284 atoms): 1,223 to 1,966 s each on 16 vCPUs (AMD EPYC).", "r²SCAN relaxation of the stack in our DFT code, 10 runs (284 atoms): 447 to 1,170 s each on 16 vCPUs (AMD EPYC, Intel Xeon)."]}